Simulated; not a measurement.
{"formula": "LiYF4", "space_group": "I4_1/a", "property": "sound speeds, the Debye temperature, and rough estimates of the thermal conductivity", "method": {"name": "Christoffel's equation for sound, starting from the crystal as relaxed in r²SCAN+rVV10", "program": "dft", "run_in": "r²SCAN+rVV10", "by_quantity": ["Debye temperature, longitudinal speed of sound, transverse speed of sound: r²SCAN+rVV10, from the elastic constants"], "in_general": "The elastic constants, from strained cells in the ground state's own method, give the speeds and the Debye temperature. Cahill's model gives the conductivity of a glass, and Slack's formula a rough one for the crystal, with no scattering calculated and the anharmonicity guessed from Poisson's ratio. In our test on 51 measured crystals, with r²SCAN's elastic constants, Slack's was typically off by a factor of 2.6, either way. The ground state's own program gives the stresses. Our own scripts fit the elastic constants to them, and apply the published formulas."}, "values": {"longitudinal_sound_speed_of_a_polycrystal_in_km/s": 5.77, "shear_sound_speed_of_a_polycrystal_in_km/s": 2.86, "Debye_mean_of_the_sound_speeds_in_km/s": 3.18, "highest_sound_speed_in_any_direction_in_km/s": 6.6, "lowest_sound_speed_in_any_direction_in_km/s": 1.81, "acoustic_impedance_of_a_polycrystal_in_MRayl": 23.4, "Debye_temperature_from_the_elastic_constants_in_K": 416, "least_lattice_thermal_conductivity_at_300_K_by_Cahill's_model_in_W/(m_K)": 1.06, "lattice_thermal_conductivity_at_300_K_by_Slack's_formula_in_W/(m_K)": 2.2}, "structure": {"origin_choice": 2, "cell": {"a": 5.132, "c": 10.703}, "sites": [["Li", "4a", 0, 0.25, 0.125], ["Y", "4b", 0, 0.25, 0.625], ["F", "16f", 0.1634, 0.0293, 0.7938]], "relaxed_in": "r²SCAN+rVV10", "starting_structure": "a measured one from the Crystallography Open Database"}, "notes_on_the_results": {"notes": ["Sound, from the elastic constants by the DFT code's r²SCAN+rVV10: in a polycrystal 5.77 km/s lengthwise and 2.86 in shear, from a bulk modulus of 90.7 GPa, a shear modulus of 33.1 GPa and a density of 4.05 g/cm³. Its acoustic impedance is 23.4 MRayl.", "The three waves' speeds in km/s are 5.69, 3.18 and 2.26 along a; 6.60, 3.18 and 3.18 along c. Over all directions they range from 1.81 to 6.60.", "Debye temperature: 416 K, from a mean speed of 3.18 km/s, which is over the single crystal's directions and weights the slowest waves most.", "Cahill's model gives 1.06 W/(m K) at 300 K for the conductivity that its lattice would have as a glass, which is roughly the least that it could have.", "Slack's formula gives 2.2 W/(m K) at 300 K, for 12 atoms in the primitive cell and a Grüneisen parameter of 2.03, which is only guessed from Poisson's ratio, 0.34. No scattering of phonons was calculated."]}, "run_times": {"this_calculation": ["r²SCAN+rVV10 relaxation in a fixed cell for the elastic constants, 5 runs (12 atoms, 128 k-points): from 9 s (1 step) to 40 s (6 steps) on 16 vCPUs (AMD EPYC), summing to 2.2 min."]}}